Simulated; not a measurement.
{"series": "CCCHCC* → CCHCC* + C*, on the clean faces of conductors", "what_changes": "the face", "about": "These values are gathered from the members' own records, and the series may have further members that aren't given here. A pair of members is compared in the methods that have both. The methods disagree on it if two put it in opposite orders, each by more than any stated margin, and it's otherwise too close to tell if one is within that margin. Signs are counted likewise. A percentage is null where the mean size is within the margin. Agreement between methods doesn't show that they're right.", "quantities": [{"quantity": "the reaction's energy, in eV", "methods_and_checks": ["Plane-wave PAW DFT. rev-vdW-DF2 made the structures and vibrations, from starts that learned potentials proposed, and r²SCAN+rVV10, optB88-vdW and RPBE are single points on those structures. optB88-vdW is close kin to rev-vdW-DF2, so their agreement shows little, and RPBE has no dispersion, so it binds large fragments too weakly. A star marks what is adsorbed. Each fragment is alone in its cell on a clean face, where a film that grows is crowded and rough. Energies are electronic, with no zero-point energy unless they say so. Against 9 binding energies of H, O and small molecules on Ru, Rh and Ir, derived from measurements, the mean absolute error was 0.33 eV (29% of the mean size) in rev-vdW-DF2, 0.49 (43%) in r²SCAN+rVV10, 0.33 (29%) in optB88-vdW and 0.29 (25%) in RPBE. In rev-vdW-DF2, all of them were too strong. RPBE's error is mostly that of NH₃ and two alkanes, which it binds too weakly or not at all. In rev-vdW-DF2, 7 differences between them of over 0.2 eV (0.61 on average) were 25% off, and 100% had the right sign. So rev-vdW-DF2 missed our pass mark (0.2 eV and 25%, with differences under 50% off and 85% right in sign). Trends between faces are barely tested. No measured case had a halogen, a precursor or a large ligand, or was on Mo or a compound."], "members": [{"member": "Ru(10-11)", "rev-vdW-DF2": -0.69, "r²SCAN+rVV10": -0.82, "optB88-vdW": -0.63, "RPBE": -0.64}, {"member": "RuAl(110)", "rev-vdW-DF2": -0.23, "r²SCAN+rVV10": -0.29, "optB88-vdW": -0.21, "RPBE": -0.33}, {"member": "θ-CuAl₂(101)", "note": "C* moves an atom of the slab by 0.9 Å, so it doesn't simply lie on the face as that was cut.", "rev-vdW-DF2": 0.84, "r²SCAN+rVV10": 0.95, "optB88-vdW": 0.75, "RPBE": 0.96}], "agreement": {"margin": 0.05, "all methods but RPBE": {"on_each_member's_sign": {"agree": 3, "disagree": 0}, "on_each_pair's_order": {"agree": 3, "disagree": 0}}, "all methods": {"on_each_member's_sign": {"agree": 3, "disagree": 0}, "on_each_pair's_order": {"agree": 3, "disagree": 0}}, "r²SCAN+rVV10 against rev-vdW-DF2": {"on_each_member's_sign": {"agree": 3, "disagree": 0}, "on_each_pair's_order": {"agree": 3, "disagree": 0}, "mean_difference": -0.0267, "mean_absolute_difference_as_percent_of_the_mean_size": 17.0, "mean_absolute_difference_in_changes_between_members_as_percent_of_their_mean_size": 15.7}, "optB88-vdW against rev-vdW-DF2": {"on_each_member's_sign": {"agree": 3, "disagree": 0}, "on_each_pair's_order": {"agree": 3, "disagree": 0}, "mean_difference": -0.00333, "mean_absolute_difference_as_percent_of_the_mean_size": 9.7, "mean_absolute_difference_in_changes_between_members_as_percent_of_their_mean_size": 9.8}, "RPBE against rev-vdW-DF2": {"on_each_member's_sign": {"agree": 3, "disagree": 0}, "on_each_pair's_order": {"agree": 3, "disagree": 0}, "mean_difference": 0.0233, "mean_absolute_difference_as_percent_of_the_mean_size": 15.3, "mean_absolute_difference_in_changes_between_members_as_percent_of_their_mean_size": 14.4}}}, {"quantity": "the barrier, as the rise from the reactants to the highest of them, the top and the products, in eV", "methods_and_checks": ["Plane-wave PAW DFT. rev-vdW-DF2 made the structures and vibrations, from starts that learned potentials proposed, and r²SCAN+rVV10, optB88-vdW and RPBE are single points on those structures. optB88-vdW is close kin to rev-vdW-DF2, so their agreement shows little, and RPBE has no dispersion, so it binds large fragments too weakly. A star marks what is adsorbed. Each fragment is alone in its cell on a clean face, where a film that grows is crowded and rough. Energies are electronic, with no zero-point energy unless they say so. Against 15 barriers of small molecules on Ru, Rh, Ir and NiAl, derived from measurements (three are those of functionals that match molecular beams, one of them RPBE), the mean absolute error was 0.41 eV (46% of the mean size) in rev-vdW-DF2, 0.50 (55%) in r²SCAN+rVV10, 0.35 (39%) in optB88-vdW and 0.16 (18%) in RPBE. On average rev-vdW-DF2 put the 7 from the gas 0.56 eV (77%) too low, the 5 splittings on the surface 0.29 eV (31%) too low and the 3 recombinations 0.28 eV (22%) too high. In rev-vdW-DF2, 29 differences between them of over 0.2 eV (0.87 on average) were 58% off, and 86% had the right sign. So rev-vdW-DF2 missed our pass mark (0.2 eV and 25%, with differences under 50% off and 85% right in sign). RPBE met it. Trends between faces are barely tested. No measured case had a halogen, a precursor or a large ligand, or was on Mo or a silicide."], "members": [{"member": "Ru(10-11)", "rev-vdW-DF2": 0.88, "r²SCAN+rVV10": 0.88, "optB88-vdW": 0.97, "RPBE": 0.93}, {"member": "RuAl(110)", "rev-vdW-DF2": 1.62, "r²SCAN+rVV10": 1.7, "optB88-vdW": 1.61, "RPBE": 1.64}, {"member": "θ-CuAl₂(101)", "note": "C* moves an atom of the slab by 0.9 Å, so it doesn't simply lie on the face as that was cut. On a rigid slab the saddle has no imaginary mode, so its lowest one is left out of the rates. ", "rev-vdW-DF2": 1.74, "r²SCAN+rVV10": 1.88, "optB88-vdW": 1.63, "RPBE": 1.71}], "agreement": {"margin": 0.05, "all methods but RPBE": {"on_each_member's_sign": {"agree": 3, "disagree": 0}, "on_each_pair's_order": {"agree": 2, "disagree": 0, "too_close_to_tell": 1}}, "all methods": {"on_each_member's_sign": {"agree": 3, "disagree": 0}, "on_each_pair's_order": {"agree": 2, "disagree": 0, "too_close_to_tell": 1}}, "r²SCAN+rVV10 against rev-vdW-DF2": {"on_each_member's_sign": {"agree": 3, "disagree": 0}, "on_each_pair's_order": {"agree": 3, "disagree": 0}, "mean_difference": 0.0733, "mean_absolute_difference_as_percent_of_the_mean_size": 5.2, "mean_absolute_difference_in_changes_between_members_as_percent_of_their_mean_size": 16.3}, "optB88-vdW against rev-vdW-DF2": {"on_each_member's_sign": {"agree": 3, "disagree": 0}, "on_each_pair's_order": {"agree": 2, "disagree": 0, "too_close_to_tell": 1}, "mean_difference": -0.01, "mean_absolute_difference_as_percent_of_the_mean_size": 5.0, "mean_absolute_difference_in_changes_between_members_as_percent_of_their_mean_size": 23.3}, "RPBE against rev-vdW-DF2": {"on_each_member's_sign": {"agree": 3, "disagree": 0}, "on_each_pair's_order": {"agree": 3, "disagree": 0}, "mean_difference": 0.0133, "mean_absolute_difference_as_percent_of_the_mean_size": 2.4, "mean_absolute_difference_in_changes_between_members_as_percent_of_their_mean_size": 9.3}}}]}